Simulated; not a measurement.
{"formula": "ErRhGa", "space_group": "Pnma", "property": "optical response and colour of a metal", "method": {"name": "r²SCAN", "program": "our DFT code", "known_error": "In our tests on 21 metals, its reflectance near 633 nm missed the measured one by 4 percentage points in the median, but by 19 to 28 in copper, TiN and AuAl₂, and in an earlier test by 38 in VN."}, "notes": ["The spectrum is that of independent particles, without local fields or spin–orbit coupling. The free electrons' damping isn't calculated, but taken as 0.1 eV. The transitions between bands are smeared by 0.1 eV, and their lifetimes, which would smooth peaks and dips, are left out.", "A reflectance is a flat surface's at normal incidence, and the colour is that of its mirror reflection in daylight. They and ε are means over polarisations. The film is free-standing and has that mean ε, and the sunlight is AM1.5G. The sphere is far smaller than the wavelength, and a value for a range is a mean over photon energy. The dip is the lowest clear local minimum from 390 to 750 nm, and its place is only rough.", "The 4f electrons of Er are held in the core, so every transition from or to them is missing.", "The lowest plasmon is taken as the first energy at which ε₁ rises through zero with an ε₂ under 2, or under 5 if that zero is sharp. The strongest peak of energy loss can lie far higher. Over 8 eV ε₁ often grazes zero, so the plasmon can be many eV wide, and another zero could have counted. Its energy hasn't been tested against measurement.", "The remaining notes are on the crystal's structure and ground state.", "Er is calculated as trivalent, with its 4f electrons held in the core, so their moment and levels are left out. Its PAW file is pslibrary's, regenerated with an added f projector that was set by agreement with VASP."], "caution": "The crystal's structure or ground state is in some doubt; see the notes after the results.", "structure": {"cell": {"a": 6.708, "b": 4.243, "c": 7.716}, "sites": [["Er", "4c", 0.0294, 0.25, 0.186], ["Rh", "4c", 0.2658, 0.25, 0.8853], ["Ga", "4c", 0.1506, 0.25, 0.5661]], "relaxed_in": "r²SCAN", "starting_structure": "a calculated one from the Materials Project"}, "values": {"unscreened_plasma_energy_of_free_electrons_eV": 3.93, "least_unscreened_plasma_energy_over_polarisations_eV": 2.15, "polarisation_of_plasmon_and_onset": "along b", "lowest_plasmon_eV": 14.68, "interband_onset_eV": null, "reflectance_percent": {"450 nm": 50, "550 nm": 52, "633 nm": 55, "650 nm": 55}, "permittivity_at_633_nm": {"ε1": -1.7, "ε2": 16}, "dip_in_reflectance": {"wavelength_nm": 450, "reflectance_percent": 50}, "interband_ε2": {"0.5 eV": 55, "0.75 eV": 44, "1 eV": 44, "1.25 eV": 30, "1.5 eV": 26, "2 eV": 16, "3 eV": 17, "5 eV": 7.1}, "plasmonic_quality_−ε1/ε2_at_633_nm": 0.1, "colour_CIELAB": {"L*": 78, "a*": 2, "b*": 2, "C*": 3}, "sunlight_absorbed_by_an_opaque_piece_percent": 40, "daylight_through_a_10_nm_film_percent": 28, "width_of_hyperbolic_range_eV": 0.0, "absorption_of_a_small_sphere_in_water_um2_per_um3": {"400 to 700 nm": 16, "700 to 1350 nm": 5.0}, "mean_interband_ε2_from_800_to_2500_nm": 39}, "ground_state": {"method": "r²SCAN", "program": "our DFT code", "energy_above_hull_meV_per_atom": 0, "magnetic_order_without_4f_moments": "none"}, "notes_on_the_results": {"notes": ["The free electrons' plasma energy is 3.93 eV (4.0 along a, 5.1 along b and 2.2 along c). The plasmon is given for light polarised along b, where the crystal conducts best. That polarisation's ε₁ first rises through zero at 4.12 eV, but with an ε₂ of 6.7 that is too damped to count as a plasmon. The lowest zero that is sharp, or has little loss, is the plasmon at 14.68 eV.", "For light polarised along b, the ε₂ of the transitions between bands is already over 1 at 0.3 eV, the lowest energy that is looked at, so no onset is given. A clear window, in which it stays under 1 just above the plasmon, is looked for only where the plasmon lies under 5 eV.", "At 633 nm, by axis, ε is −5.7 + 17i along a, −7.9 + 16i along b and 8.4 + 17i along c. Depending on the polarisation, it reflects 59% along a, 62% along b and 46% along c, a contrast of 16 points.", "The absorption of a small sphere of it in water has no strong, clear peak between 0.5 and 5 eV, but rises to 66 μm² per μm³ by 5 eV. The sphere's plasmon needs ε₁ near −3.5 and a small ε₂.", "From 1.48 eV to 2.93 eV, ε₁ is negative for one polarisation and positive for another, and that is the widest of several such stretches. But to count as hyperbolic it has to be larger in size than ε₂ in both, and no such range is 0.05 eV wide. Within that stretch it comes nearest at 1.96 eV, where ε is −5.7 + 17i along a, −7.9 + 16i along b and 8.5 + 17i along c.", "The remaining notes are on the crystal's structure and ground state.", "Learned potentials relaxed some other structures of this formula and put them higher, and DFT didn't calculate them, so one may still be lower."]}, "run_times": {"this_property": ["Our DFT code, r²SCAN single point with independent-particle optics (12 atoms, 280 k-points, 105 empty bands): 55 min on 4 vCPUs (AMD EPYC)."]}}